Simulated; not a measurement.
{"property": "migration barrier of a dopant or an impurity", "host": "TiC", "host_structure": "rock-salt", "guest": "Cu", "defect": "Cu on a site of Ti, paired with a vacancy of Ti", "definition": "The highest point of the lowest path that was found on which the guest can travel without end in at least one direction, counted from the defect's lowest form (a form is a relaxed local minimum). As for diffusion in equilibrium, the path needn't pass through that form, though a guest that starts there has to get out of it first. In r²SCAN that form isn't the plain pair here, but the same atoms rearranged: Cu on a site of Ti, with a site of C empty 2.2 Å from its own, and a host atom on another element's site. Only paths on which the vacancy stays within 4.4 Å of the guest's site count, so the path has any way that the vacancy needs round the guest as well as their exchange. At most one host atom may be on a site of another element, and it has to stay near the guest. It leaves out the energy to form the vacancy.", "method": "Plane-wave PAW DFT in our DFT code, on the host's r²SCAN lattice, with the supercell fixed and all atoms free. Forms were relaxed from many starts and joined by climbing-image elastic bands, in r²SCAN at 420 eV, in 128 sites with 2×2×2 k-points. In all it took 58 relaxations and 100 bands in r²SCAN. r²SCAN's barrier is from single points on the deciding structures, at 520 eV with 4×4×4 k-points. It has no spin polarisation. There is no zero-point, thermal, spin–orbit or added dispersion term.", "known_errors": "r²SCAN missed 10 measured activation energies of solutes in Cu and Al by 0.23 eV on average (at worst 0.56 too low). No other host was checked. The search can miss a lower form or path. A second one, with other random starts and twice the effort, moved 3 of 97 barriers by over 0.1 eV. VASP, on the same structures, came within 0.02 eV of 18 r²SCAN barriers of closed-shell defects in hosts with a gap, on average, and 0.11 at worst.", "doubts": ["The C atoms round a vacancy of Ti can bond to each other in many ways, of which a search meets only some. A missed form would make this barrier too low, and a missed path too high. Going by like guests in r²SCAN, those errors could reach about 1 and 2 eV.", "Some of these results are doubtful; see the notes after them."], "migration_barrier_eV": {"r2SCAN": 4.78}, "r2SCAN_barrier_is_for_travel": "in all three dimensions", "highest_hop_in_which_the_guest_moves": {"top_over_the_lowest_form_eV": {"r2SCAN": 2.27}, "top_over_its_own_lower_end_in_r2SCAN_as_relaxed_eV": 0.54}, "directions": {"about": "These are r²SCAN's as relaxed, and those by extent count from form A. Directions and planes are in the conventional cell, and stand for their equivalents, which together may span more dimensions than one path does. All but the lowest had a lighter search, and so are upper bounds.", "r2SCAN_barriers_by_extent_of_travel_eV": {"in all three dimensions": 4.75}}, "path": {"about": "Structures and energies here are r²SCAN's as relaxed, before the final single points, and energies count from form A. A letter stands for all of a form's copies by symmetry, and a hop may be taken either way. Up to five of the lowest forms are listed, with those on the path. Other atoms than those named may lie well off their sites. In this host, C atoms can leave their sites and bond to each other inside the vacancy of Ti, which a form's words don't show, so one that reads as the plain pair may not be.", "forms": {"A": {"r2SCAN_energy_eV": 0.0, "is": "Cu on a site of Ti, with a site of C empty 2.2 Å from its own, and a host atom on another element's site. Nearest to the guest are 4 C at 2.07 to 2.12 Å."}, "B": {"r2SCAN_energy_eV": 1.37, "is": "Cu on a site of Ti, with a site of C empty 2.2 Å from its own, and a host atom on another element's site. Nearest to the guest are 5 C at 2.12 to 2.20 Å."}, "C": {"r2SCAN_energy_eV": 1.52, "is": "Cu on a site of Ti, with a site of C empty 2.2 Å from its own, and a host atom on another element's site. Nearest to the guest are 5 C at 2.13 to 2.16 Å."}, "D": {"r2SCAN_energy_eV": 1.72, "is": "Cu 0.6 Å from a site of Ti, with a site of C empty 2.2 Å from its own, and a host atom on another element's site. Nearest to the guest are 3 C at 1.94 to 1.98 Å and 2 C at 2.23 to 2.38 Å."}, "E": {"r2SCAN_energy_eV": 1.74, "is": "Cu on a site of Ti, with a site of C empty 2.2 Å from its own, and a host atom on another element's site. Nearest to the guest are 5 C at 2.08 to 2.20 Å."}, "F": {"r2SCAN_energy_eV": 1.74, "is": "Cu 0.6 Å from a site of Ti, with a site of Ti empty 3.1 Å from its own. Nearest to the guest are 3 C at 1.94 to 1.97 Å and 2 C at 2.22 to 2.35 Å."}, "G": {"r2SCAN_energy_eV": 1.74, "is": "Cu 0.6 Å from a site of Ti, with a site of Ti empty 3.1 Å from its own. Nearest to the guest are 3 C at 1.94 to 1.97 Å and 2 C at 2.25 to 2.37 Å."}, "H": {"r2SCAN_energy_eV": 1.75, "is": "Cu 0.6 Å from a site of Ti, with a site of C empty 2.2 Å from its own, and a host atom on another element's site. Nearest to the guest are 3 C at 1.94 to 1.98 Å and 2 C at 2.24 to 2.35 Å."}, "I": {"r2SCAN_energy_eV": 2.02, "is": "Cu on a site of Ti, with a site of C empty 2.2 Å from its own, and a host atom on another element's site. Nearest to the guest are 5 C at 2.13 to 2.16 Å."}, "J": {"r2SCAN_energy_eV": 2.08, "is": "Cu on a site of Ti, with a site of Ti empty 3.1 Å from its own. Nearest to the guest are 5 C at 2.12 to 2.16 Å."}, "K": {"r2SCAN_energy_eV": 2.3, "is": "Cu on a site of Ti, with a site of C empty 2.2 Å from its own, and a host atom on another element's site. Nearest to the guest are 4 C at 2.05 to 2.16 Å."}, "L": {"r2SCAN_energy_eV": 2.73, "is": "Cu 0.3 Å from a site of Ti, with a site of C empty 2.2 Å from its own, and a host atom on another element's site. Nearest to the guest are 3 C at 2.01 to 2.04 Å."}, "M": {"r2SCAN_energy_eV": 3.31, "is": "Cu on a site of Ti, with a site of C empty 2.2 Å from its own, and a host atom on another element's site. Nearest to the guest are 3 C at 2.02 to 2.05 Å."}, "N": {"r2SCAN_energy_eV": 3.96, "is": "Cu on a site of Ti, with a site of Ti empty 3.1 Å from its own. Nearest to the guest are 4 C at 2.08 to 2.11 Å."}}, "hops": [{"hop": 1, "between": ["A", "L"], "largest_moves": "C by 2.0 Å", "r2SCAN_energies_along_it_eV": [0.0, 0.58, 2.57, 3.52, 3.42, 3.32, 3.15, 2.73, 2.73]}, {"hop": 2, "between": ["L", "M"], "largest_moves": "C by 0.8 Å", "r2SCAN_energies_along_it_eV": [2.73, 2.86, 3.19, 3.32, 3.27]}, {"hop": 3, "between": ["N", "M"], "largest_moves": "C by 1.8 Å", "r2SCAN_energies_along_it_eV": [3.96, 4.07, 4.26, 4.75, 4.38, 4.22, 3.57, 3.31], "is_the_highest": true}, {"hop": 4, "between": ["K", "N"], "largest_moves": "Ti by 2.4 Å", "r2SCAN_energies_along_it_eV": [2.3, 2.41, 3.34, 4.08, 4.19, 4.13, 4.08, 4.0]}, {"hop": 5, "between": ["I", "K"], "largest_moves": "C by 1.9 Å", "r2SCAN_energies_along_it_eV": [2.02, 3.07, 4.23, 3.77, 3.4, 2.98, 2.3]}, {"hop": 6, "between": ["I", "J"], "largest_moves": "C by 0.4 Å", "r2SCAN_energies_along_it_eV": [2.02, 2.03, 2.06, 2.08, 2.08]}, {"hop": 7, "between": ["J", "F"], "largest_moves": "C by 1.8 Å and Cu by 0.6 Å", "r2SCAN_energies_along_it_eV": [2.08, 2.7, 3.65, 2.85, 2.49, 2.09, 1.74]}, {"hop": 8, "between": ["G", "F"], "largest_moves": "C by 1.6 Å and Cu by 0.6 Å", "r2SCAN_energies_along_it_eV": [1.74, 2.41, 2.73, 2.61, 2.07, 1.7]}, {"hop": 9, "between": ["H", "G"], "largest_moves": "C by 1.6 Å and Cu by 0.6 Å", "r2SCAN_energies_along_it_eV": [1.75, 1.85, 2.62, 2.7, 2.77, 2.71, 2.53, 2.05, 1.76, 1.75, 1.74]}, {"hop": 10, "between": ["F", "H"], "largest_moves": "Cu by 3.4 Å", "r2SCAN_energies_along_it_eV": [1.74, 1.88, 2.11, 2.22, 2.28, 2.22, 2.15, 2.05, 1.83, 1.75]}], "a_sequence_of_hops_that_repeats": [1, 2, 3, 4, 5, 6, 7, 8, 9, 10, 7, 6, 5, 4, 3, 2, 1], "at_the_highest_saddle": "Nearest to the guest are 4 C at 2.05 to 2.09 Å."}, "r2SCAN_as_relaxed_by_sites_in_the_supercell_eV": {"128": 4.75}, "structures": {"about": "The cells are the host's r²SCAN ones. The atoms are those within 4.5 Å of the guest, in Å from it, as r²SCAN relaxed them. The saddle needn't lie beside the lowest form.", "space_group": "Fm-3m (225)", "conventional_cell_ang": [[4.328, 0.0, 0.0], [0.0, 4.328, 0.0], [0.0, 0.0, 4.328]], "supercell_ang": [[0.0, 8.655, 8.655], [8.655, 0.0, 8.655], [8.655, 8.655, 0.0]], "lowest_form": ["Cu 0.00 0.00 0.00", "C 0.16 -2.06 0.00", "C -2.07 0.18 0.00", "C 0.20 0.21 -2.10", "C 0.20 0.21 2.10", "Ti -2.01 -1.99 0.00", "Ti 0.16 -1.99 2.12", "Ti 0.16 -1.99 -2.13", "Ti -2.00 0.18 -2.13", "Ti -2.01 0.18 2.13", "Ti 2.29 -2.12 -0.01", "Ti -2.15 2.31 0.00", "Ti 2.29 0.17 -2.25", "Ti 0.15 2.31 2.23", "Ti 0.15 2.33 -2.20", "Ti 2.31 0.15 2.24", "C -2.00 -1.98 2.15", "C -2.00 -1.99 -2.15", "C 2.05 2.98 -0.57", "C 2.31 -1.98 2.13", "C 2.30 -1.98 -2.14", "C -1.99 2.32 -2.13", "C -1.99 2.32 2.14", "C 2.36 2.29 1.89", "C 2.92 2.38 0.54", "C 2.26 2.40 -1.94", "Ti 0.14 -4.18 0.00", "Ti -4.20 0.15 0.00", "Ti 0.14 0.16 4.31", "Ti 0.14 0.16 -4.31"], "highest_saddle": ["Cu 0.00 0.00 0.00", "C 0.83 1.84 -0.37", "C 0.14 0.10 2.05", "C 0.14 -2.05 -0.21", "C -2.08 0.14 -0.19", "Ti 2.30 0.70 -1.47", "Ti 0.12 -2.03 1.98", "Ti -2.03 0.12 1.98", "Ti -2.03 -2.01 -0.19", "Ti 0.13 2.23 2.01", "Ti 2.28 0.06 2.08", "Ti -2.12 2.26 -0.19", "Ti 2.26 -2.12 -0.17", "Ti 0.10 -2.10 -2.35", "Ti -2.16 0.13 -2.31", "C 2.59 1.88 0.50", "Ti 0.21 2.43 -2.36", "C -2.03 -2.03 1.98", "C 2.22 -1.60 -2.33", "C -2.00 2.26 1.96", "C 2.28 -2.03 1.95", "C 1.71 -0.57 -3.19", "C -2.01 -2.01 -2.33", "C 2.32 2.20 1.89", "C -1.98 2.27 -2.31", "C 2.30 2.39 -2.47", "Ti 0.12 0.12 4.16", "Ti 0.12 -4.18 -0.18", "Ti -4.21 0.12 -0.16", "C 3.85 2.14 -0.19"]}, "notes_on_the_results": {"doubts": ["The search reached its limit of time before it had tried every likely hop, so a lower path is likelier than usual."]}, "warnings_in_any_run_including_those_set_aside": {"cutoff_below_recommended": "The cutoff of 420 eV is below the recommended 500 eV.", "neb_end_point": "The last end point has a residual force of 0.0739 eV/Å, so the barrier from this end point is underestimated.", "barrier_in_doubt": "The path is highest at an end point, so it has no barrier, to the accuracy of force_tolerance.", "neb_electronic_states": "The barrier may be based on energies from two different electronic states."}, "run_times": ["a stretch of the search, which is many r²SCAN relaxations and elastic bands, in our DFT code, 12 runs (127 atoms): 1,331 to 6,854 s each on 16 vCPUs (AMD EPYC, Intel Xeon).", "r²SCAN single point, at the higher cutoff and on the finer mesh, in our DFT code, 3 runs (127 atoms): 390 to 419 s each on 16 vCPUs (AMD EPYC)."]}